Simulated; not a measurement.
{"formula": "Sr2CmOsO6", "space_group": "P2_1/c", "property": "Mössbauer parameters", "of": {"nucleus": "189Os"}, "method": {"name": "r²SCAN", "program": "dft", "known_error": "These runs use the DFT code's usual PAW data, as the ground state did."}, "notes": ["The parameters are for atoms at rest. Velocities are for the γ ray of 36.2 keV. The coupling is eQVzz, for the ground level's tabulated quadrupole moment Q of +860 mb (Stone, IAEA, INDC(NDS)-0833, 2021).", "The hyperfine field rests on the calculated magnetic order, leaves out its orbital and dipolar parts, which can be as large, and isn't given as a value. It has hardly been tested at this nucleus, and may be several times off.", "The isomer shift is against a source of ¹⁸⁹Ir, from the density at the nucleus by a straight line that is fitted to the measured shifts of 5 sites. So few sites, none of them in an alloy, make the known error itself unsure, and three of them are complex ions, which we calculated in salts of our own choice. We haven't compared this nucleus's calculated couplings with measured ones.", "Spin–orbit coupling is left out, which can move the gradients at and beside Cm and Os. In our tests it moved some heavy elements' by next to nothing, and Bi's in Bi₂Se₃ by over half.", "The gradients are those of the magnetic state, whose order, uneven filling of the orbitals or slight distortion can give a site a gradient or an asymmetry that the structure's symmetry forbids.", "The gradient at Os depends on how its open d shell is filled, which spin–orbit coupling, left out here, can change. In our tests on four salts of Fe with nearly degenerate d orbitals, the splittings were mostly 1.6 to 3 times too large.", "The remaining notes are on the crystal's structure and ground state.", "Nearly all the compounds of Cm from which the hull is built are copies of like elements' compounds, so a missing competing phase is likelier than usual.", "The magnetic orders were compared without spin–orbit coupling, which is strong on Os, and can change which is lowest.", "r²SCAN can choose the wrong magnetic order, or give one to a crystal that really has none."], "caution": "The crystal's structure or ground state is in some doubt; see the notes after the results.", "structure": {"cell": {"a": 5.826, "b": 5.917, "c": 10.085, "beta": 124.8}, "sites": [["Sr", "4e", 0.2612, 0.0415, 0.7507], ["Cm", "2a", 0, 0, 0], ["Os", "2d", 0.5, 0, 0.5], ["O", "4e", 0.1867, 0.0247, 0.2704], ["O", "4e", 0.2728, 0.692, 0.0431], ["O", "4e", 0.3583, 0.2285, 0.0459]], "relaxed_in": "r²SCAN", "starting_structure": "a guess, made by putting other elements into another crystal's structure, with its cell estimated from like compounds, by learned potentials and a fit to DFT's volumes"}, "values": {"sites": {"Os": {"isomer_shift_mm_per_s": -0.01, "quadrupole_coupling_mm_per_s": 1.12, "Vzz_1e21_V_per_m2": 1.57, "asymmetry": 0.48, "Vzz_axis": "at 72° to its shortest bond (to O)", "contact_hyperfine_field_T": null}}}, "ground_state": {"method": "r²SCAN", "program": "dft", "energy_above_hull_meV_per_atom": 0, "magnetic_order": "ferrimagnetic"}, "notes_on_the_results": {"notes": ["At Os the calculation gives a contact hyperfine field of +109.1 T, counted as positive along the crystal's net spin moment.", "By Löwdin's projections in the DFT code, Os's d orbitals hold 5.71 electrons, and dxy + dx²−y² − (dxz + dyz)/2 − dz² is 0.00, with z along the axis of Vzz. These counts move charge from anions to cations, so they compare only between sites with like neighbours, and to about 0.03 electron. A positive imbalance makes Vzz more positive, but uneven p orbitals, which aren't counted, often outweigh it.", "The remaining notes are on the crystal's structure and ground state.", "Without a U, the gap in r²SCAN of a compound with moments on an open d shell can be several times too narrow."]}, "run_times": {"this_property": ["r²SCAN single point with electric field gradients (20 atoms, 140 k-points, spin-polarised): 1.8 min on 4 vCPUs (Intel Xeon).", "r²SCAN single point (20 atoms, 140 k-points, spin-polarised): 62 s on 16 vCPUs (Intel Xeon).", "Together these used 24 vCPU-minutes."]}}